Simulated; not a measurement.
{"formula": "K2Cu2NpTe4", "space_group": "C2/m", "property": "refractive index and optical absorption", "method": {"name": "r²SCAN+rVV10 by independent particles, moved to HSE06's gap, without excitons, local fields, phonons or spin–orbit coupling", "program": "dft", "known_error": "We have no test on magnets, and in our tests on 54 other crystals with direct gaps over 1.2 eV, it missed the refractive index measured below the gap by 3% on average."}, "notes": ["Spin–orbit coupling, which is left out, splits a partly filled f shell, and may change the gap and this spectrum markedly.", "The onsets share the error of HSE06's gap. We have no test on such magnets, and in our tests on four magnetic dioxides of actinides HSE06 missed the measured gap by 0.3 eV on average.", "The remaining notes are on the crystal's structure and ground state.", "A partly filled 5f shell has several states in r²SCAN, and a calculation can end in one that is up to 0.1 eV per atom above the lowest, with another gap and another ranking of the magnetic orders.", "The ground state's moments on neptunium are the spins alone, without the orbital moments that spin–orbit coupling brings. The real moments on neptunium, and their order, may be quite different, or they may vanish.", "r²SCAN+rVV10 can choose the wrong magnetic order, or give one to a crystal that really has none."], "caution": "Some of these results are doubtful; see the notes after them.", "values": {"refractive_index_at_long_wavelengths": 2.98, "electronic_permittivity": 8.94, "refractive_index_at_589_nm": 2.36, "refractive_index_at_589_nm_by_polarisation": {"at 6° from a": 1.66, "at 17° from b": 2.65, "at 27° from c": 2.76}, "birefringence_at_long_wavelengths": 0.654, "birefringence_at_589_nm": 1.105, "abbe_number": null, "onset_of_direct_absorption_at_1_per_μm_eV": 0.77, "onset_above_band_gap_eV": 0.2, "onset_of_direct_absorption_at_10_per_μm_eV": 1.65, "direct_absorption_at_589_nm_per_μm": 15, "efficiency_of_an_ideal_solar_cell_0.5_μm_thick_by_direct_absorption_percent": 14.7}, "structure": {"cell": {"a": 15.731, "b": 4.316, "c": 8.35, "beta": 109.86}, "sites": [["K", "4i", 0.1346, 0, 0.5599], ["Cu", "4i", 0.3161, 0, 0.0082], ["Np", "2a", 0, 0, 0], ["Te", "4i", 0.2029, 0, 0.1842], ["Te", "4i", 0.4775, 0, 0.2426]], "relaxed_in": "r²SCAN+rVV10", "starting_structure": "a calculated one from the Alexandria database"}, "ground_state": {"method": "r²SCAN+rVV10", "program": "dft", "energy_above_hull_meV_per_atom": null, "magnetic_order": "antiferromagnetic", "kind_of_order_is_decided_in_this_method": false}, "notes_on_the_results": {"notes": ["Every transition is moved up by 0.47 eV, which makes the least direct gap 0.76 eV, as in HSE06. The band gap in HSE06 is 0.58 eV, and without phonons nothing is absorbed between the two.", "The transition across r²SCAN+rVV10's least direct gap is weak: its Kane energy 2|p|²/m is 0.03 eV, as a mean over polarisations. The first transition at that point whose mean Kane energy is 1 eV or more lies 2.31 eV higher.", "Some polarisation reaches 1 per μm at 0.76 eV, and at 1.23 eV all of them do, a spread of 0.47 eV. The first polarisation lies nearly perpendicular to the ac plane and the last nearly perpendicular to the ab plane, 88° apart. In between, the strongest absorption falls back to 1.1 per μm, at 1.02 eV.", "Up to 8 eV, the mean ε₂, smoothed by 0.1 eV, has peaks of 6.2 at 1.9 eV, 6.5 at 3.1 eV, 6.6 at 3.7 eV and 8.0 at 5.9 eV.", "Light of 589 nm lies above the direct gap, so the index there is the real part of a complex one, which we haven't tested and which can change fast with the wavelength. The mean index doesn't rise from 656 nm to 486, where it is 2.94 and 2.93, so it has no Abbe number.", "The mean indices, the absorption, its onsets and the efficiency are from n and k averaged over the three principal polarisations, whose permittivities are the eigenvalues of the complex tensor. The electronic permittivity is the mean of those eigenvalues in the static limit, and so needn't be the mean index squared. At 589 nm the three polarisations have indices of 1.66, 2.66 and 2.76, and coefficients 4πk/λ of 24, 15 and 4.9 per μm. The onsets that are given for single polarisations are for linear ones, which needn't be these. Where the polarisations differ much, a real film or powder can be far from their mean, depending on its grains' size and orientation.", "Sunlight (AM1.5G) offers 63.4 mA/cm² above the band gap of 0.58 eV, of which a film 500 nm thick on a mirror, with no reflection at its front, absorbs 52.3 by direct transitions. With only the radiative loss of a perfect absorber with that gap, a film's efficiency would be 14.7%. That is as uncertain as the absorption near the edge.", "The shift exceeds the gap that it corrects, so the strength of the absorption near the edge is uncertain. Where that absorption is strong, the index is uncertain too, even at long wavelengths. In a magnet one shift for all transitions is crude, and those within an ion's own shell, which colour many such crystals, are missing. Its magnetic order, with its orbitals, has less symmetry than the given structure, and so adds to any difference between polarisations. Domains, or warmth, would average that part out. With Np, spin–orbit coupling could lower the edge by anything from almost nothing to about 1.2 eV, and no value from this spectrum is corrected for that. If p, d or f levels of Np and Te form a band edge, spin–orbit coupling mixes them, which can brighten a weak or forbidden transition, though not one that parity forbids, and can shrink the spread between polarisations. r²SCAN+rVV10 misplaces the f levels of Np, so the transitions from or to them are unreliable.", "The remaining notes are on the crystal's structure and ground state.", "Against the structure on which the magnetic orders were first compared, the lowest one's relaxation strains the crystal by up to 1.3% and shifts atoms by up to 0.05 Å.", "The ground state's band edges weren't searched for again with spin–orbit coupling, so its gap with that may be too wide.", "In r²SCAN+rVV10, a gap as narrow as this crystal's is often half the real one, or less."]}, "run_times": {"this_property": ["HSE06 single point with band energies, 5 runs (18 atoms, 18 k-points, spin-polarised): from 13 min (bands at 15 k-points) to 1.8 h (bands at 7 k-points) on 32 vCPUs, summing to 3.3 h.", "PBEsol+U single point, 2 runs (18 atoms, 8 k-points, spin-polarised): 2.6 to 9.4 min each on 4 vCPUs (Intel Xeon).", "PBEsol+U search for the lowest filling of the orbitals (18 atoms, 8 k-points, spin-polarised, light settings): 15 min on 4 vCPUs (Intel Xeon).", "r²SCAN+rVV10 single point with independent-particle optics (18 atoms, 288 k-points, 118 empty bands, k·p interpolation between the k-points, spin-polarised): 57 min on 32 vCPUs (AMD EPYC).", "r²SCAN+rVV10 single point with independent-particle optics (18 atoms, 288 k-points, 1 k-point for the optics, 48 empty bands, spin-polarised): 6.5 min on 16 vCPUs (AMD EPYC).", "Together these used 139 vCPU-hours."]}}